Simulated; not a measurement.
{"formula": "RuPdAl2", "space_group": "P4/mmm", "property": "optical response and colour of a metal", "method": {"name": "r²SCAN", "program": "dft", "known_error": "In our tests on 21 metals, its reflectance near 633 nm missed the measured one by 4 percentage points in the median, but by 19 to 28 in copper, TiN and AuAl₂, and in an earlier test by 38 in VN."}, "notes": ["The spectrum is that of independent particles, without local fields or spin–orbit coupling. The free electrons' damping isn't calculated, but taken as 0.1 eV. The transitions between bands are smeared by 0.1 eV, and their lifetimes, which would smooth peaks and dips, are left out.", "A reflectance is a flat surface's at normal incidence, and the colour is that of its mirror reflection in daylight. They and ε are means over polarisations. The film is free-standing and has that mean ε, and the sunlight is AM1.5G. The sphere is far smaller than the wavelength, and a value for a range is a mean over photon energy.", "The lowest plasmon is taken as the first energy at which ε₁ rises through zero with an ε₂ under 2, or under 5 if that zero is sharp. The strongest peak of energy loss can lie far higher. Over 8 eV ε₁ often grazes zero, so the plasmon can be many eV wide, and another zero could have counted. Its energy hasn't been tested against measurement."], "values": {"unscreened_plasma_energy_of_free_electrons_eV": 5.34, "least_unscreened_plasma_energy_over_polarisations_eV": 4.41, "polarisation_of_plasmon_and_onset": "across c", "lowest_plasmon_eV": 20.46, "interband_onset_eV": null, "reflectance_percent": {"450 nm": 39, "550 nm": 48, "633 nm": 51, "650 nm": 51}, "permittivity_at_633_nm": {"ε1": -0.59, "ε2": 17}, "interband_ε2": {"0.5 eV": 11, "0.75 eV": 9.0, "1 eV": 11, "1.25 eV": 14, "1.5 eV": 18, "2 eV": 16, "3 eV": 7.9, "5 eV": 7.2}, "plasmonic_quality_−ε1/ε2_at_633_nm": 0.03, "colour_CIELAB": {"L*": 75, "a*": 1, "b*": 9, "C*": 9}, "sunlight_absorbed_by_an_opaque_piece_percent": 47, "daylight_through_a_10_nm_film_percent": 33, "width_of_hyperbolic_range_eV": 0.0, "absorption_of_a_small_sphere_in_water_um2_per_um3": {"400 to 700 nm": 20, "700 to 1350 nm": 7.9}, "mean_interband_ε2_from_800_to_2500_nm": 12}, "structure": {"cell": {"a": 3.036, "c": 5.927}, "sites": [["Ru", "1a", 0, 0, 0], ["Pd", "1b", 0, 0, 0.5], ["Al", "2h", 0.5, 0.5, 0.2329]], "relaxed_in": "r²SCAN", "starting_structure": "a calculated one from the Alexandria database"}, "ground_state": {"method": "r²SCAN", "program": "dft", "energy_above_hull_meV_per_atom": 0, "magnetic_order": "none"}, "notes_on_the_results": {"notes": ["The free electrons' plasma energy is 5.34 eV (5.7 across c and 4.4 along c). The plasmon is given for light polarised across c, where the crystal conducts best. That polarisation's ε₁ first rises through zero at 1.25 eV, but with an ε₂ of 14 that is too damped to count as a plasmon. The lowest zero that is sharp, or has little loss, is the plasmon at 20.46 eV.", "Up to 8 eV, the mean ε₂ of the transitions between bands has local peaks of 18 at 1.6 eV, 10 at 3.5 eV and 8.3 at 7.4 eV. For light polarised across c, the ε₂ of the transitions between bands is already over 1 at 0.3 eV, the lowest energy that is looked at, so no onset is given. A clear window, in which it stays under 1 just above the plasmon, is looked for only where the plasmon lies under 5 eV.", "At 633 nm, by axis, ε is −2.0 + 19i across c and 2.2 + 14i along c. Depending on the polarisation, it reflects 55% across c and 45% along c, a contrast of 10 points.", "The absorption of a small sphere of it in water has no strong, clear peak between 0.5 and 5 eV, but rises to 47 μm² per μm³ by 5 eV. The sphere's plasmon needs ε₁ near −3.5 and a small ε₂.", "From 1.87 eV to 2.96 eV, ε₁ is negative for one polarisation and positive for another, and that is the widest of several such stretches. But to count as hyperbolic it has to be larger in size than ε₂ in both, and no such range is 0.05 eV wide. Within that stretch it comes nearest at 2.12 eV, where ε is −3.0 + 15i across c and 2.2 + 13i along c."]}, "run_times": {"this_property": ["r²SCAN single point with independent-particle optics (4 atoms, 980 k-points, 28 empty bands, k·p interpolation between the k-points): 5.3 min on 4 vCPUs (AMD EPYC)."]}}